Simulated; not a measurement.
{"formula": "Mn4Pd5In", "space_group": "Pmmm", "property": "orbital make-up of the electronic states", "method": {"name": "r²SCAN, with Löwdin's projections of the states", "program": "our DFT code", "known_error": "In our tests on 61 crystals, our DFT code and VASP agreed within 0.05 eV on a centre and 1 point on a share nine times in ten, but another choice of orbitals often changes a share by 10 to 60% of itself, and typically moves a centre by 0.1 eV, or by 0.3 for an early metal's d and 0.7 for a metal's p."}, "notes": ["Our DFT code projects the states on free atoms' orbitals, made orthogonal by Löwdin's method, and our own script averages over energy, so counts and shares are approximate.", "A shell's centre is the mean energy of the middle 80% of its filled states, over all its element's atoms, and its marks are the means around their 10% and 90% points. Its count includes its share of the bonds, so a formally empty shell has one too.", "Energies are from the Fermi level, and states are counted down to −12 eV, or −17 for In 5s and In 5p. A shell may have gaps between its marks, so its centre is a mean and needn't be a level. Weight in a distant band can pull a mark far out, and the centre too.", "Densities of states are of both spins, and are converged to about 5%, except beside narrow peaks and in dips. Those at the Fermi level are averaged over about 0.1 eV, so beside a steep edge they take in its tail.", "The rest of the states lies in shells that aren't named, such as most elements' outer s, or in no orbital, as between the atoms. Most metals' empty p shells aren't projected on, so their neighbours' counts and shares take in part of that weight.", "These states are calculated without spin–orbit coupling, which would split In 5p.", "The remaining notes are on the crystal's structure and ground state.", "r²SCAN can give a metal moments that are too large, or that the real one lacks, and can choose the wrong order.", "r²SCAN's large moments on Mn made several metals' volumes over 5% too large in our tests."], "values": {"filled_shells": {"Mn 3d": {"electrons_per_atom": 5.4, "centre_eV": -3.76, "lower_mark_eV": -5.3, "upper_mark_eV": -2.0}, "Pd 4d": {"electrons_per_atom": 9.4, "centre_eV": -3.64, "lower_mark_eV": -5.3, "upper_mark_eV": -2.0}, "In 5s": {"electrons_per_atom": 1.1, "centre_eV": -6.71, "lower_mark_eV": -9.3, "upper_mark_eV": -1.8}, "In 5p": {"electrons_per_atom": 2.3, "centre_eV": -3.93, "lower_mark_eV": -7.5, "upper_mark_eV": -0.7}}, "states_at_the_fermi_level_per_eV_per_atom": 0.21, "mean_states_per_eV_per_atom_in_ranges_from_the_fermi_level": {"−1.5 to 0 eV": 0.29, "−0.3 to 0 eV": 0.16, "0 to 0.3 eV": 0.28, "0 to 1.5 eV": 0.84}, "shares_at_the_fermi_level_percent": {"Pd 4d": 29, "In 5p": 18, "Mn 3d": 18, "In 5s": 2, "the rest": 33}, "states_at_the_fermi_level_per_eV_per_atom_of_its_element": {"Mn 3d": 0.095, "Pd 4d": 0.13, "In 5s": 0.033, "In 5p": 0.39}}, "structure": {"cell": {"a": 2.904, "b": 3.605, "c": 14.612}, "sites": [["Mn", "2q", 0, 0, 0.0975], ["Mn", "2q", 0, 0, 0.2914], ["Pd", "1f", 0.5, 0.5, 0], ["Pd", "2t", 0.5, 0.5, 0.1943], ["Pd", "2t", 0.5, 0.5, 0.3899], ["In", "1c", 0, 0, 0.5]], "relaxed_in": "r²SCAN", "starting_structure": "a calculated one from the Alexandria database"}, "ground_state": {"method": "r²SCAN", "program": "our DFT code", "energy_above_hull_meV_per_atom": 16, "magnetic_order": "antiferromagnetic"}, "notes_on_the_results": {"notes": ["Within 1.5 eV of the Fermi level the density of states, per eV and atom and averaged over about 0.1 eV, is highest (1.65) at +1.25 eV. Within 1.5 eV of the Fermi level it is lowest (0.15) at −0.15 eV.", "The remaining notes are on the crystal's structure and ground state.", "The crystal's relaxation began in space group P4/mmm with 10 atoms in the primitive cell, and didn't keep that symmetry."]}, "run_times": {"this_property": ["Our DFT code, r²SCAN single point with density of states (20 atoms, 180 k-points, 1,080-point k-mesh for the density of states, spin-polarised): 4.4 min on 16 vCPUs (Intel Xeon)."]}}